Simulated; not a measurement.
{"material": "amorphous As₃₄Ag₂₁Se₂₃S₂₂", "nominal_atomic_percent": {"Ag": 21.0, "As": 34.0, "S": 22.0, "Se": 23.0}, "how_its_cells_were_made": "The learned potential PET-MAD-S 1.6 cooled 6 melts of about 100 atoms (starting temperature 1200 to 1400 K) at 13 to 15 K/ps, under 1 GPa and with its pressure corrected to DFT's, to 45% of their starting temperature, and then to 300 K in a few ps. VASP, in r²SCAN+rVV10 without spin, then relaxed each glass's atoms and volume at 0 K. The melts were cooled under a load, which was chosen to bring six trial glasses near their measured densities. So fast a quench leaves more disorder than a real glass has, and the composition may really crystallise or unmix.", "cell": "Number 2 of 6. One cell's values scatter about the glass's.", "atoms_in_the_cell": {"Ag": 21, "As": 35, "S": 22, "Se": 23}, "structure": {"method": "A learned potential's quench, last relaxed in r²SCAN+rVV10 by our DFT code.", "cubic_cell_side_angstrom": 13.384, "positions_angstrom": {"Ag": [[4.01, 12.89, 7.44], [7.27, 1.28, 11.54], [1.96, 2.38, 3.28], [5.43, 10.47, 0.32], [0.33, 10.61, 1.47], [12.77, 0.17, 5.89], [3.03, 6.7, 8.71], [1.95, 11.14, 3.83], [12.91, 9.41, 9.32], [10.51, 13.13, 9.45], [2.99, 3.74, 10.36], [1.64, 5.27, 6.25], [9.19, 8.45, 10.83], [4.54, 12.84, 10.31], [2.69, 8.35, 2.46], [7.46, 12.32, 9.83], [5.99, 6.16, 0.13], [13.14, 6.0, 2.18], [2.3, 9.61, 8.66], [4.18, 5.54, 2.2], [6.82, 5.66, 9.29]], "As": [[7.14, 2.89, 1.61], [8.12, 8.29, 4.93], [10.87, 8.66, 0.12], [9.2, 11.83, 12.54], [5.21, 3.13, 5.26], [2.18, 3.36, 7.92], [2.28, 3.53, 12.82], [8.96, 4.82, 12.15], [7.11, 12.84, 2.63], [9.56, 2.22, 1.71], [9.06, 7.47, 1.39], [4.12, 2.07, 7.21], [12.1, 0.61, 12.77], [12.87, 12.9, 10.62], [3.9, 0.23, 0.93], [2.1, 5.57, 0.58], [9.5, 2.35, 8.51], [1.13, 8.85, 5.44], [7.92, 9.2, 8.41], [1.57, 13.14, 9.04], [10.19, 11.23, 7.01], [5.41, 8.94, 8.49], [12.12, 3.88, 10.5], [2.32, 10.98, 12.5], [5.73, 3.0, 8.82], [2.23, 0.08, 12.51], [2.63, 7.17, 12.09], [12.17, 2.68, 4.46], [4.77, 1.07, 3.89], [10.14, 3.75, 3.55], [6.47, 6.39, 5.06], [12.27, 6.25, 11.31], [9.76, 5.01, 6.35], [11.57, 10.06, 3.91], [5.7, 10.06, 4.08]], "S": [[7.3, 10.54, 2.44], [4.85, 1.91, 10.56], [6.38, 13.08, 4.78], [7.66, 6.54, 11.55], [7.87, 11.25, 7.49], [1.29, 7.12, 4.06], [3.53, 10.6, 10.64], [9.55, 1.76, 10.69], [9.09, 4.63, 8.52], [12.28, 9.04, 5.82], [9.11, 7.99, 6.94], [13.23, 3.56, 2.7], [10.43, 0.03, 6.95], [4.09, 6.03, 10.79], [8.8, 3.24, 5.32], [12.84, 8.26, 1.12], [9.67, 10.9, 4.81], [5.25, 7.74, 3.74], [0.6, 5.15, 10.21], [7.06, 3.56, 12.83], [4.03, 10.61, 2.68], [10.02, 5.53, 0.64]], "Se": [[4.32, 10.39, 6.94], [9.93, 7.29, 3.64], [12.96, 12.04, 3.78], [0.5, 1.62, 7.94], [12.18, 4.25, 6.33], [3.37, 4.4, 4.47], [9.43, 0.16, 2.93], [0.47, 11.51, 7.75], [7.44, 10.31, 11.86], [12.61, 2.98, 12.73], [11.25, 7.4, 9.51], [10.41, 10.83, 10.7], [2.68, 0.32, 4.74], [0.54, 0.04, 0.86], [13.38, 10.77, 11.68], [3.8, 2.68, 1.07], [5.71, 13.01, 12.9], [5.43, 6.8, 7.35], [7.3, 1.37, 8.0], [4.24, 8.08, 0.26], [0.98, 7.56, 7.56], [10.4, 10.84, 1.02], [6.91, 5.12, 2.44]]}}, "density": {"method": "The volume that VASP's r²SCAN+rVV10 gave after the learned potential's quench.", "known_error": "It was about 4% under the measured density in 32 chalcogenide glasses and films.", "g_per_cm3": 5.13}, "thermal_conductivity": {"method": "Calculated by the harmonic theory of Allen and Feldman, in r²SCAN+rVV10 without spin, by our plane-wave PAW DFT code. That relaxed the cell's atoms again at its volume, to 0.003 eV/Å, and found its force constants by perturbation theory, at 420 eV and Γ. They were interpolated to 4×4×4 wavevectors. The long-ranged forces of the Born charges are left out in this cell, where the filled and empty levels at that k-point, which may be a defect's, lie within 0.5 eV, and the levels there are smeared by 0.05 eV. A mode's diffusivity sums its couplings to the others by the heat flux, and we gave that sum's delta function a Gaussian's standard deviation of 0.41 meV, which is four spacings of the lower half of the modes. The modes have Bose–Einstein statistics, and the structure is frozen at every temperature. Anharmonicity, the long free paths of sound waves, any electrons' heat and a film's interfaces are left out.", "known_error": "It usually reads low, and it failed its check on changes. For about 35 chalcogenide glasses and films at room temperature, it gave a median of about 0.75 of the measured value, and 0.6 to 1.15 for eight in ten. Most bulk selenides read about 0.7, as did Ge₂Sb₂Te₅, the best-measured film, while one laboratory's films and two Te-rich glasses mostly read high. It followed the changes among bulk Ge–Ga–Se glasses, but among like tellurides it did worse than assuming none. Other temperatures are unchecked, and many such glasses soften or crystallise below 600 K.", "at_300_k_w_per_m_k": 0.193, "along_x_y_and_z_at_300_k_w_per_m_k": [0.189, 0.208, 0.183], "by_temperature_w_per_m_k": {"100 K": 0.173, "150 K": 0.185, "200 K": 0.19, "250 K": 0.192, "300 K": 0.193, "400 K": 0.195, "500 K": 0.195, "600 K": 0.196}}, "run_times": ["r²SCAN+rVV10 relaxation, perturbation theory and Allen–Feldman sums in our DFT code (101 atoms): 2,779 s on 16 vCPUs (AMD EPYC)."]}